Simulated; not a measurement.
{"step": "Ru(cyclo[CH2CHCHCHCHCH])(CO)3* → Ru(CO)3* + cyclo[CH2CHCHCHCHCH]*", "face": "CsCl-type RuSi(110)", "about": "Part of a network of reactions for the thermal atomic layer deposition of RuSi on itself. The slab was cut from the crystal at rev-vdW-DF2's lattice (a = 2.931 Å), and is 6.3 Å thick, with its lowest 50% of atoms held and Ru and Si outermost. In rev-vdW-DF2 it had the lowest surface energy of 8 endings of 5 low-index faces that aren't polar, each in its smallest cell, at chemical potentials midway between those of the film's equilibria with its two neighbouring solids. In rev-vdW-DF2's tests of this slab with Cl, CO and an adatom, a finer k-mesh than the energies' moved an energy of adsorption by up to 0.03 eV (1.5%), a wider cell (where the site was the same) by 0.02 eV (1.1%), and more held layers by 0.04 eV (2.2%), where the percentages are of those energies' mean size. The film is taken to be this form of the crystal, though it may grow in another, or be amorphous.", "method": "Plane-wave PAW DFT in our DFT code. rev-vdW-DF2 made the structures and vibrations, from starts that learned potentials proposed, and r²SCAN+rVV10, optB88-vdW and RPBE are single points on those structures. optB88-vdW is close kin to rev-vdW-DF2, so their agreement shows little, and RPBE has no dispersion, so it binds large fragments too weakly. A star marks what is adsorbed. Each fragment is alone in its cell on a clean face, where a film that grows is crowded and rough. Energies are electronic, with no zero-point energy unless they say so. The slab is Ru56Si56, with its lowest 56 atoms held, in a cell of 1.70 nm² by 25 Å, with a dipole correction. Its k-mesh is 2×2 shifted for structures and 3×3 for energies, which are extrapolated from a Gaussian smearing of 0.2 eV. Each energy had a search for lower electronic states. rev-vdW-DF2's also tested for a magnet, and the other methods have spin only where it found one. Wavenumbers are with the slab held still, so by the reduced mass the stretch of a bond to one of its atoms is too low, by up to about half where that atom is much the lighter. Reactants and products are each at their lowest found, and apart, from runs that aren't among those timed here. Atoms count as bonded within 1.22 times the sum of their covalent radii plus 0.1 Å, and hollows of different stacking aren't told apart.", "search": "The learned potential PET-MAD began 32 scans, and refined the lowest, which it also tried at 24 other places. Another learned potential climbed from 32 copies of the lowest tops. DFT tried 1 of the lowest paths, and a lower one may exist. Moves between sites and conformers are taken to be faster than the step. One calculator jumped between all these structures, which is the likely cause of any warning on its trajectory's energy.", "known_errors": ["Against 15 barriers of small molecules on Ru, Rh, Ir and NiAl, derived from measurements (three are those of functionals that match molecular beams, one of them RPBE), the mean absolute error was 0.41 eV (46% of the mean size) in rev-vdW-DF2, 0.50 (55%) in r²SCAN+rVV10, 0.35 (39%) in optB88-vdW and 0.16 (18%) in RPBE. On average rev-vdW-DF2 put the 7 from the gas 0.56 eV (77%) too low, the 5 splittings on the surface 0.29 eV (31%) too low and the 3 recombinations 0.28 eV (22%) too high. In rev-vdW-DF2, 29 differences between them of over 0.2 eV (0.87 on average) were 58% off, and 86% had the right sign. So rev-vdW-DF2 missed our pass mark (0.2 eV and 25%, with differences under 50% off and 85% right in sign). RPBE met it. Trends between faces are barely tested. No measured case had a halogen, a precursor or a large ligand, or was on Mo or a silicide.", "In all 26 whole reactions that were checked against tabulated enthalpies (of metal halides, carbonyls and RuO₄), all four methods put the way from the gaseous precursor to the film too far uphill, by a mean 1.6 to 1.9 eV a molecule (47% to 57% of the mean size). Their spread doesn't show this error, and how it's shared among the steps is unknown.", "A random 162 steps were searched again on PET-MAD alone, about three times as hard and from another seed. In rev-vdW-DF2 its top was over 0.1 eV lower (about 14% of a typical barrier) in 24, and that much higher in 11. Only 10 of the lower ones were converged saddles that lead to the products, and those were at most 0.5 eV lower.", "As a test of the program alone, VASP made r²SCAN+rVV10 single points on the same structures for 1099 steps of smaller fragments without spin. Its barriers differed from our DFT code's by a mean 0.004 eV (0.6% of their mean size), and by at most 0.03."], "outcome": "On the lowest proposed path DFT couldn't converge this step's saddle, so the barrier is only an estimate, which may be too high or too low. The top is no stationary point: DFT relaxed it with its reacting coordinates held where PET-MAD's path was highest, and with springs on any other bond within the adsorbate that was about to part. Its distances from the slab were held too, as a first relaxation slid away from that point or was otherwise unsound. ", "reaction_energy_eV": {"rev-vdW-DF2": -0.72, "r²SCAN+rVV10": -0.79, "optB88-vdW": -0.68, "RPBE": -0.93, "range": "0.25 eV, 32% of their mean size (0.11 eV without RPBE)", "signs": "agree"}, "in_rev-vdW-DF2": {"apart": {"Ru(cyclo[CH2CHCHCHCHCH])(CO)3*": "Ru to 2 Ru and 1 Si; C to 1 Ru (×6)", "Ru(CO)3*": "Ru to 2 Ru and 2 Si; C to 1 Ru (×2)", "cyclo[CH2CHCHCHCHCH]*": "C to 1 Ru (×4); C to 1 Si"}, "at_the_top": {"bonds_to_the_slab_Å": {"Ru1–Si(s)": [2.36], "Ru1–Ru(s)": [2.77, 2.81], "C2–Ru(s)": [2.3], "C11–Ru(s)": [2.32], "C13–Ru(s)": [2.32], "C15–Ru(s)": [2.07], "C19–Ru(s)": [2.07]}, "own_bonds_Å": {"C2–C4": 1.45, "C4–C6": 1.37, "C6–C8": 1.49, "C8–C11": 1.52, "C2–C13": 1.48, "C11–C13": 1.41, "Ru1–C15": 2.0, "C15–O16": 1.19, "Ru1–C17": 1.93, "C17–O18": 1.16, "Ru1–C19": 2.01, "C19–O20": 1.18}, "bader_charge_e": -0.73, "bader_charges_e": {"Ru1": 0.32, "C2": -0.13, "C4": -0.05, "C6": -0.07, "C8": 0.03, "C11": -0.1, "C13": -0.12, "C15": 0.75, "O16": -1.1, "C17": 0.89, "O18": -1.09, "C19": 0.73, "O20": -1.1}, "work_function_eV": {"clean": 5.13, "with_it": 5.0}, "d_band_centre_of_the_bonded_atoms_when_clean_eV": -1.32, "largest_move_of_a_slab_atom_Å": 0.2, "wavenumbers_cm-1": "25i 49 54 65 75 88 100 103 118 161 166 207 217 232 276 314 320 350 387 393 425 427 432 446 481 513 533 537 564 690 799 826 841 876 892 919 937 967 991 1093 1143 1153 1158 1299 1311 1357 1374 1384 1431 1523 1764 1783 1965 2736 2910 3027 3041 3057 3074 3091", "structure_Å": "Ru1 0.00 0.00 2.02; C2 0.31 -4.25 2.12; H3 1.25 -4.77 2.33; C4 0.15 -3.01 2.84; H5 1.06 -2.51 3.17; C6 -1.08 -2.55 3.25; H7 -1.12 -1.73 3.98; C8 -2.36 -3.24 2.94; H9 -3.02 -2.58 2.32; H10 -2.94 -3.35 3.87; C11 -2.18 -4.61 2.31; H12 -2.96 -5.34 2.57; C13 -0.88 -5.13 2.09; H14 -0.71 -6.20 2.25; C15 0.22 1.99 2.02; O16 0.20 2.84 2.85; C17 0.97 0.00 3.70; O18 1.51 -0.02 4.71; C19 -1.99 0.27 2.09; O20 -2.77 0.39 2.97; Si(s) 0.61 -0.79 -0.12; Ru(s) 0.46 1.87 -0.03; Ru(s) -1.92 0.15 0.02; Ru(s) 0.50 -3.35 0.01; Ru(s) -1.92 -4.91 0.03"}}, "notes": ["Whatever has over nine atoms other than H is in a wider cell than the rest. Each energy is taken against its own cell's clean slab."], "doubts": ["Some of these results are doubtful; see the notes after them."], "notes_on_the_results": {"doubts": ["Ru(cyclo[CH2CHCHCHCHCH])(CO)3* has a ring that lies on the slab, and holds its Ru by only one carbon, so it's well on the way to splitting."]}, "run_times": ["a search for a fragment's poses with the learned potential PET-MAD (132 atoms): 1,533 s on 16 vCPUs (AMD EPYC).", "a search for a step's saddles with the learned potential PET-MAD (132 atoms): 2,536 s on 16 vCPUs (AMD EPYC).", "rev-vdW-DF2 search for a saddle and its ends in our DFT code, with the learned potential PET-MAD choosing the steps, 2 runs (132 atoms): 1,535 to 1,666 s each on 16 vCPUs (AMD EPYC).", "rev-vdW-DF2 relaxation of a slab in our DFT code (112 atoms): 51 s on 16 vCPUs (AMD EPYC).", "rev-vdW-DF2 single point on a slab in our DFT code, with a search for lower electronic states, 3 runs (112 to 132 atoms): 32 to 483 s each on 16 vCPUs (AMD EPYC).", "r²SCAN+rVV10 single point on a slab in our DFT code, with a search for lower electronic states, 2 runs (112 to 132 atoms): 232 to 615 s each on 16 vCPUs (AMD EPYC, Intel Xeon).", "optB88-vdW single point on a slab in our DFT code, with a search for lower electronic states, 2 runs (112 to 132 atoms): 64 to 83 s each on 16 vCPUs (AMD EPYC).", "RPBE single point on a slab in our DFT code, with a search for lower electronic states, 2 runs (112 to 132 atoms): 51 to 88 s each on 16 vCPUs (AMD EPYC).", "searches for saddles and their ends with a learned potential, and not DFT (132 atoms): 51 s on one shared H100.", "rev-vdW-DF2 relaxation of a held top in our DFT code, with the learned potential PET-MAD choosing the steps (132 atoms): 104 s on 16 vCPUs (AMD EPYC).", "rev-vdW-DF2 force constants of an adsorbate by finite differences in our DFT code, 4 runs (132 atoms): 728 to 1,504 s each on 16 vCPUs (AMD EPYC, Intel Xeon)."]}